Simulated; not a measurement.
{"formula": "FeIr2Ge4", "space_group": "C2/m", "property": "altermagnetism and spin splitting", "method": {"name": "r²SCAN", "program": "dft", "known_error": "Its classing of a given order agreed with a second analysis for all 137 antiferromagnets in our tests, so it is as sure as the calculated order and structure."}, "notes": ["These values belong to the calculated collinear order, which may well not be the real one, and another order would have others.", "The values leave out spin–orbit coupling.", "The remaining notes are on the crystal's structure and ground state.", "r²SCAN puts the magnetic metals Cr, Fe and Co too low in energy beside many of their compounds, so one that has been made can seem unstable, most of all where that element is among its competing phases.", "r²SCAN can give a metal moments that are too large, or that the real one lacks, and can choose the wrong order."], "caution": "The crystal's structure or ground state is in some doubt; see the notes after the results.", "structure": {"cell": {"a": 11.752, "b": 3.648, "c": 6.171, "beta": 116.18}, "sites": [["Fe", "2a", 0, 0, 0], ["Ir", "4i", 0.2482, 0, 0.2989], ["Ge", "4i", 0.1569, 0, 0.8386], ["Ge", "4i", 0.4089, 0, 0.7098]], "relaxed_in": "r²SCAN", "starting_structure": "a calculated one from the Alexandria database"}, "values": {"is_altermagnet": false, "largest_spin_moment_within_a_sphere_μB": 2.3}, "ground_state": {"method": "r²SCAN", "program": "dft", "energy_above_hull_meV_per_atom": 110, "magnetic_order": "antiferromagnetic"}, "notes_on_the_results": {"notes": ["In the calculated order, spins are parallel out to 3.65 Å, and opposed in all of the Fe–Fe pairs at 6.15 Å and in none at 6.17 Å. The real crystal's pattern can be another.", "It isn't an altermagnet, since a translation takes one spin's atoms to the other's, which makes the two spins' bands the same at every k-point. None of the orders that were searched is one.", "The remaining notes are on the crystal's structure and ground state.", "The crystal's relaxation moved far from the starting structure."]}}